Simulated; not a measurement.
{"formula": "YbInI4", "space_group": "P2/m", "property": "band gap", "method": {"name": "HSE06, without phonons or spin–orbit coupling", "program": "dft", "known_error": "In our tests HSE06 left no gap in two magnets that are measured to have one of about 1 eV or more."}, "notes": ["The calculation keeps the crystal's symmetry, so it could miss a gap that needs orbitals or charges to order, or atoms to pair.", "The remaining notes are on the crystal's structure and ground state.", "r²SCAN binds trivalent Yb too weakly, by about 0.6 eV for each Yb atom beyond its usual error, and divalent YbCl₂ by 0.4, in our tests against measurement. It also puts Yb's filled 4f levels too high, which narrows the gap of a compound of divalent Yb or closes it.", "r²SCAN+rVV10 can give a metal moments that are too large, or that the real one lacks, and can choose the wrong order."], "caution": "The crystal's structure or ground state is in some doubt; see the notes after the results.", "values": {"band_gap_eV": 0.0, "sizes_of_the_largest_moments_within_atomic_spheres_μB": {"In": 0.24, "I": 0.11}}, "structure": {"cell": {"a": 6.932, "b": 4.348, "c": 7.938, "beta": 91.75}, "sites": [["Yb", "1a", 0, 0, 0], ["In", "1f", 0, 0.5, 0.5], ["I", "2m", 0.2598, 0, 0.3172], ["I", "2n", 0.2544, 0.5, 0.8467]], "relaxed_in": "r²SCAN+rVV10", "starting_structure": "a calculated one from the Alexandria database"}, "ground_state": {"method": "r²SCAN+rVV10", "program": "dft", "energy_above_hull_meV_per_atom": 24, "band_gap_eV": 0.0, "band_gap_with_spin_orbit_eV": 0.0, "magnetic_order": "antiferromagnetic", "kind_of_order_is_decided_in_this_method": false}, "notes_on_the_results": {"notes": ["The remaining notes are on the crystal's structure and ground state.", "The magnetic order is undecided, since the lowest states are too close to rank with confidence.", "With an open 4f shell on Yb, the crystal may really have a gap: in our tests r²SCAN left none in NaYbS₂, to which HSE06 gave 2.2 eV."]}, "run_times": {"this_property": ["HSE06 single point with band energies (12 atoms, 32 k-points, bands at 9 k-points, spin-polarised): 32 min on 32 vCPUs (Intel Xeon)."]}}